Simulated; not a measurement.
{"formula": "Pb2MnWO6", "space_group": "Pnma", "property": "relaxed structure and formation energy", "method": {"name": "r²SCAN+U (U = 1.7 eV on Mn and 3 eV on W)", "program": "dft", "known_error": "On oxides and halides with a U in our tests, it missed measured formation enthalpies by 0.03 eV per atom and volumes by 1% on average. Its competing phases and elements may have used any of our builds. Put on one zero, their energies agreed within 0.13 meV per atom in nine of ten, but about one magnetic run in fifty ended in another state."}, "notes": ["A learned potential took the relaxation's first steps, and DFT finished it. No distortion of lower symmetry was looked for, except any that an order of spins or orbitals brings, so the crystal may be unstable against one.", "The values with spin–orbit coupling rest on a further run, with no atom moved and the spins started along c. All the others leave it out. Without spin–orbit coupling, the formation energy of a compound of Pb or Bi is probably too low.", "The hull is built from a list of measured and predicted phases of these elements, in the same method. Most of those were relaxed by a learned potential and then loosely by DFT, which in a few left the potential's cell as it was.", "The energies of the metals with a U, and of O₂, F₂ and Cl₂, each have a shift that is fitted to measured formation enthalpies.", "A label such as O1 counts that element's sites, in the structure's order.", "The formation energy is relative to fcc Pb, Mn's fitted energy, W's fitted energy and O₂'s fitted energy.", "The formation energy isn't corrected for spin–orbit coupling.", "In our tests on oxides, the gap in r²SCAN with a U missed measured ones by 0.5 eV on average, and was about as often too wide as too narrow.", "r²SCAN+U can choose the wrong magnetic order, or give one to a crystal that really has none."], "structure": {"cell": {"a": 11.76, "b": 7.984, "c": 5.877}, "sites": [["Pb", "8d", 0.1505, 0.0064, 0.2059], ["Mn", "4c", 0.3856, 0.25, 0.2374], ["W", "4c", 0.1154, 0.25, 0.7505], ["O", "4c", 0.0062, 0.25, 0.9833], ["O", "4c", 0.0174, 0.25, 0.5142], ["O", "4c", 0.2332, 0.25, 0.0428], ["O", "4c", 0.252, 0.25, 0.565], ["O", "8d", 0.1396, 0.0131, 0.788]], "relaxed_in": "r²SCAN+U (U = 1.7 eV on Mn and 3 eV on W)", "before_relaxation": {"source": "a calculated one from the Materials Project", "space_group": "Pnma", "cell": {"a": 11.829, "b": 8.169, "c": 5.927}, "sites": [["Pb", "8d", 0.1471, 0.0061, 0.2016], ["Mn", "4c", 0.3829, 0.25, 0.2377], ["W", "4c", 0.119, 0.25, 0.748], ["O", "4c", 0.0038, 0.25, 0.978], ["O", "4c", 0.0183, 0.25, 0.5105], ["O", "4c", 0.2301, 0.25, 0.0377], ["O", "4c", 0.2536, 0.25, 0.5536], ["O", "8d", 0.1389, 0.0123, 0.7832]]}}, "values": {"formation_energy_eV_per_atom": -1.887, "energy_above_hull_meV_per_atom": 0, "band_gap_eV": 2.31, "gap_is_direct": false, "least_direct_gap_eV": 2.36, "density_g_per_cm3": 9.02, "volume_Å3_per_atom": 13.79, "magnetic_order": "antiferromagnetic", "kind_of_order_is_decided_in_this_method": true, "net_moment_μB_per_formula_unit": 0.0, "band_gap_with_spin_orbit_eV": 2.22, "dimensions_of_bonding": 3, "is_polar": false, "nearest_neighbours_Å": {"W–O": 1.8, "Mn–O": 2.13, "Pb–O": 2.38}, "neighbours": {"Pb": "6 O (4 at 2.38 to 2.52 and 2 at 2.89 to 2.97 Å) [3 more O at 3.08 to 3.16 Å]", "Mn": "6 O (5 at 2.13 to 2.17 and 1 at 2.49 Å) [MnO₆ octahedron, uneven bonds, angles 79 to 104°]", "W": "6 O (5 at 1.80 to 1.94 and 1 at 2.21 Å) [WO₆ octahedron, uneven bonds, angles 80 to 101°]", "O1": "1 W at 1.88 Å, 1 Mn at 2.17 Å (W–O–Mn 178°) and 4 Pb (2 at 2.89 and 2 at 2.97 Å)", "O2": "1 W at 1.80 Å and 1 Mn at 2.14 Å (W–O–Mn 173°)", "O3": "1 Mn at 2.13 Å, 1 W at 2.21 Å and 2 Pb at 2.38 Å", "O4": "1 W at 1.94 Å, 1 Mn at 2.49 Å and 2 Pb at 2.49 Å", "O5": "1 W at 1.93 Å, 1 Mn at 2.14 Å (W–O–Mn 158°) and 2 Pb at 2.46 and 2.52 Å"}, "shortest_distances_of_other_pairs_Å": {"Pb–W": 3.33, "Pb–Mn": 3.39, "Pb–Pb": 3.76, "Mn–W": 3.94}, "lowest_mixture_of_other_formulas": [{"formula": "MnWO4", "space_group": "P2/c", "share_of_atoms": 0.6, "formation_energy_eV_per_atom": -2.255, "structure_is_from": "the Materials Project"}, {"formula": "PbO", "space_group": "P4/nmm", "share_of_atoms": 0.4, "formation_energy_eV_per_atom": -1.322, "structure_is_from": "the Materials Project"}], "energy_above_that_mixture_meV_per_atom": -5}, "notes_on_the_results": {"notes": ["Through its 6 O, Pb shares faces with 1 Mn and 1 W, edges with 3 Pb, 1 Mn and 1 W, and corners with 4 Pb (Pb–O–Pb 98 to 175°), 1 Mn and 1 W. Through its 6 O, Mn shares faces with 2 Pb, edges with 2 Pb, and corners with 2 Pb and 6 W. Through its 6 O, W shares faces with 2 Pb, edges with 2 Pb, and corners with 2 Pb and 6 Mn.", "Another structure of this formula, one from the Materials Project in space group Fm-3m, lies 44 meV per atom above the crystal.", "The relaxed crystal is itself among the listed phases, one from the Materials Project, and the Materials Project or the COD lists a sample in its space group.", "Occupations of the d shells' natural orbitals, out of 1 for each spin, with U = 1.7 eV on Mn and 3 eV on W: Mn, majority 0.99 × 4, 0.98 and minority 0.10, 0.07, 0.03 × 3; W, majority 0.39 × 2, 0.36, 0.35, 0.32 and minority 0.40, 0.38, 0.35, 0.33, 0.32.", "The band gap is indirect, from the zone-boundary point k = (0, 0.5, 0.5) to Γ. The least direct gap lies at the zone-boundary point k = (0.5, 0, 0). Here k is in the reciprocal axes of the conventional cell."]}, "run_times": {"relaxation_and_ground_state": ["The learned potential PET-OMat, first guess at the structure, which DFT may not use (40 atoms): 8 s on 4 vCPUs (Intel Xeon).", "r²SCAN+U single point, 4 runs (40 atoms, 16 k-points, spin-polarised): from 36 s (light settings) to 56 s on 4 vCPUs (Intel Xeon), summing to 3.1 min.", "r²SCAN+U single point, 15 runs (spin-polarised): from 11 s (40 atoms, 16 k-points, light settings) to 64 s (80 atoms, 40 k-points) on 16 vCPUs, summing to 7.2 min.", "r²SCAN+U relaxation (40 atoms, 16 k-points, spin-polarised, 8 steps): 33 s on 16 vCPUs (AMD EPYC).", "r²SCAN+U single point with band energies, 3 runs (40 atoms, spin-polarised): from 24 s (12 k-points, bands at 13 k-points) to 2.3 min (80 k-points, bands at 40 k-points) on 16 vCPUs, summing to 4.8 min.", "r²SCAN+U+SOC single point with band energies (40 atoms, 12 k-points, bands at 13 k-points): 76 s on 16 vCPUs (AMD EPYC).", "Together these used 3.9 vCPU-hours."]}}